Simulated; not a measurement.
{"formula": "HfCoNiAl", "space_group": "F-43m", "property": "magnetocrystalline anisotropy and orbital moments", "method": {"name": "r²SCAN with spin–orbit coupling, by second variation with a local stand-in for r²SCAN's exchange–correlation kernel in the spins' response", "program": "dft", "known_error": "We haven't tested its orbital moments against measurements."}, "notes": ["Orbital moments are means over a site's atoms, within atomic spheres, in second variation, and positive where parallel to the atom's spin.", "The finest k-mesh has 729 points, with 44 empty bands and a smearing of 0.1 eV.", "The remaining notes are on the crystal's structure and ground state.", "r²SCAN puts the magnetic metals Cr, Fe and Co too low in energy beside many of their compounds, so one that has been made can seem unstable, most of all where that element is among its competing phases.", "r²SCAN can give a metal moments that are too large, or that the real one lacks, and can choose the wrong order."], "values": {"anisotropy_constant_MJ_per_m3": null, "spin_magnetisation_T": 0.41, "orbital_moments_μB": {"spins along a": {"Co": 0.053, "Ni": 0.043}}}, "structure": {"cell": {"a": 6.059}, "sites": [["Hf", "4a", 0, 0, 0], ["Co", "4c", 0.25, 0.25, 0.25], ["Ni", "4d", 0.75, 0.75, 0.75], ["Al", "4b", 0.5, 0.5, 0.5]], "relaxed_in": "r²SCAN", "starting_structure": "a calculated one from the Open Quantum Materials Database"}, "ground_state": {"method": "r²SCAN", "program": "dft", "energy_above_hull_meV_per_atom": 3, "magnetic_order": "ferromagnetic"}, "notes_on_the_results": {"notes": ["Spin–orbit coupling is added to the collinear state by second variation. In r²SCAN the spin moments within atomic spheres are Co 1.45, Ni 0.64 μB.", "The crystal and its order are cubic, so to second order in the coupling no direction is favoured. The fourth-order constant that is left isn't calculated. In a metal it is usually some hundredths of a MJ/m³, but can be much more where an atom has a large orbital moment."]}, "run_times": {"this_property": ["r²SCAN single point with force-theorem magnetic anisotropy (4 atoms, 9×9×9 k-mesh, spin-polarised): 32 s on 4 vCPUs (AMD EPYC)."]}}